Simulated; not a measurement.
{"formula": "V2Ir5Pt", "space_group": "Amm2", "property": "orbital make-up of the electronic states", "method": {"name": "r²SCAN, with Löwdin's projections of the states", "program": "our DFT code", "known_error": "In our tests on 61 crystals, our DFT code and VASP agreed within 0.05 eV on a centre and 1 point on a share nine times in ten, but another choice of orbitals often changes a share by 10 to 60% of itself, and typically moves a centre by 0.1 eV, or by 0.3 for an early metal's d and 0.7 for a metal's p."}, "notes": ["Our DFT code projects the states on free atoms' orbitals, made orthogonal by Löwdin's method, and our own script averages over energy, so counts and shares are approximate.", "A shell's centre is the mean energy of the middle 80% of its filled states, over all its element's atoms, and its marks are the means around their 10% and 90% points. Its count includes its share of the bonds, so a formally empty shell has one too.", "Energies are from the Fermi level, and states are counted down to −12 eV, or −17 for V 3d. A shell may have gaps between its marks, so its centre is a mean and needn't be a level. Weight in a distant band can pull a mark far out, and the centre too.", "Densities of states are of both spins, and are converged to about 5%, except beside narrow peaks and in dips. Those at the Fermi level are averaged over about 0.1 eV, so beside a steep edge they take in its tail.", "The rest of the states lies in shells that aren't named, such as most elements' outer s, or in no orbital, as between the atoms. Most metals' empty p shells aren't projected on, so their neighbours' counts and shares take in part of that weight.", "These states are calculated without spin–orbit coupling, which would split Ir 5d and Pt 5d."], "values": {"filled_shells": {"V 3d": {"electrons_per_atom": 3.8, "centre_eV": -2.66, "lower_mark_eV": -6.1, "upper_mark_eV": -0.8}, "Ir 5d": {"electrons_per_atom": 7.9, "centre_eV": -3.9, "lower_mark_eV": -6.6, "upper_mark_eV": -1.2}, "Pt 5d": {"electrons_per_atom": 8.8, "centre_eV": -4.77, "lower_mark_eV": -6.9, "upper_mark_eV": -1.9}}, "states_at_the_fermi_level_per_eV_per_atom": 0.51, "mean_states_per_eV_per_atom_in_ranges_from_the_fermi_level": {"−1.5 to 0 eV": 0.78, "−0.3 to 0 eV": 0.42, "0 to 0.3 eV": 0.57, "0 to 1.5 eV": 1.2}, "shares_at_the_fermi_level_percent": {"Ir 5d": 54, "V 3d": 30, "Pt 5d": 9, "the rest": 8}, "states_at_the_fermi_level_per_eV_per_atom_of_its_element": {"V 3d": 0.61, "Ir 5d": 0.44, "Pt 5d": 0.38}}, "structure": {"cell": {"a": 4.337, "b": 5.456, "c": 9.394}, "sites": [["V", "2a", 0, 0, 0], ["V", "2b", 0.5, 0, 0.3268], ["Ir", "2a", 0, 0, 0.4947], ["Ir", "4d", 0, 0.2475, 0.2451], ["Ir", "4e", 0.5, 0.2492, 0.0779], ["Pt", "2b", 0.5, 0, 0.8302]], "relaxed_in": "r²SCAN", "starting_structure": "a calculated one from the Open Quantum Materials Database"}, "ground_state": {"method": "r²SCAN", "program": "our DFT code", "energy_above_hull_meV_per_atom": 25, "magnetic_order": "none"}, "notes_on_the_results": {"notes": ["Within 1.5 eV of the Fermi level the density of states, per eV and atom and averaged over about 0.1 eV, is highest (1.73) at +0.85 eV. Within 1.5 eV of the Fermi level it is lowest (0.39) at −0.25 eV."]}, "run_times": {"this_property": ["Our DFT code, r²SCAN single point with density of states (8 atoms, 8×8×8 k-mesh, 2,940-point k-mesh for the density of states): 37 s on 16 vCPUs (AMD EPYC)."]}}